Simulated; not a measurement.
{"formula": "CaMnFeAs2", "space_group": "I-4m2", "property": "orbital make-up of the electronic states", "method": {"name": "r²SCAN, with Löwdin's projections of the states", "program": "our DFT code", "known_error": "In our tests on 61 crystals, our DFT code and VASP agreed within 0.05 eV on a centre and 1 point on a share nine times in ten, but another choice of orbitals often changes a share by 10 to 60% of itself, and typically moves a centre by 0.1 eV, or by 0.3 for an early metal's d and 0.7 for a metal's p."}, "notes": ["Our DFT code projects the states on free atoms' orbitals, made orthogonal by Löwdin's method, and our own script averages over energy, so counts and shares are approximate.", "A shell's centre is the mean energy of the middle 80% of its filled states, over all its element's atoms, and its marks are the means around their 10% and 90% points. Its count includes its share of the bonds, so a formally empty shell has one too.", "Energies are from the Fermi level, and states are counted down to −12 eV, or −17 for As 4s and As 4p. A shell may have gaps between its marks, so its centre is a mean and needn't be a level. Weight in a distant band can pull a mark far out, and the centre too.", "Densities of states are of both spins, and are converged to about 5%, except beside narrow peaks and in dips. Those at the Fermi level are averaged over about 0.1 eV, so beside a steep edge they take in its tail.", "The rest of the states lies in shells that aren't named, such as most elements' outer s, or in no orbital, as between the atoms. Most metals' empty p shells aren't projected on, so their neighbours' counts and shares take in part of that weight.", "The empty d shell of Ca is projected on for the shares, and not for the counts.", "The d shell of Ca is wide enough to take in part of the neighbours' states, so its weight at the Fermi level can be too high.", "The remaining notes are on the crystal's structure and ground state.", "r²SCAN puts the magnetic metals Cr, Fe and Co too low in energy beside many of their compounds, so one that has been made can seem unstable, most of all where that element is among its competing phases.", "r²SCAN can give a metal moments that are too large, or that the real one lacks, and can choose the wrong order."], "caution": "The crystal's structure or ground state is in some doubt; see the notes after the results.", "values": {"filled_shells": {"Mn 3d": {"electrons_per_atom": 5.7, "centre_eV": -2.81, "lower_mark_eV": -4.6, "upper_mark_eV": -0.9}, "Fe 3d": {"electrons_per_atom": 6.7, "centre_eV": -2.99, "lower_mark_eV": -4.7, "upper_mark_eV": -0.7}, "As 4s": {"electrons_per_atom": 1.7, "centre_eV": -11.36, "lower_mark_eV": -12.1, "upper_mark_eV": -7.1}, "As 4p": {"electrons_per_atom": 4.4, "centre_eV": -3.33, "lower_mark_eV": -5.3, "upper_mark_eV": -1.0}}, "states_at_the_fermi_level_per_eV_per_atom": 0.14, "mean_states_per_eV_per_atom_in_ranges_from_the_fermi_level": {"−1.5 to 0 eV": 0.61, "−0.3 to 0 eV": 0.5, "0 to 0.3 eV": 0.11, "0 to 1.5 eV": 0.5}, "shares_at_the_fermi_level_percent": {"Fe 3d": 35, "As 4p": 27, "Mn 3d": 25, "Ca 3d": 6, "As 4s": 1, "the rest": 6}, "states_at_the_fermi_level_per_eV_per_atom_of_its_element": {"Ca 3d": 0.041, "Mn 3d": 0.17, "Fe 3d": 0.23, "As 4s": 0.004, "As 4p": 0.093}}, "structure": {"cell": {"a": 3.917, "c": 12.66}, "sites": [["Ca", "2a", 0, 0, 0], ["Mn", "2c", 0, 0.5, 0.25], ["Fe", "2d", 0, 0.5, 0.75], ["As", "4e", 0, 0, 0.3693]], "relaxed_in": "r²SCAN", "starting_structure": "a calculated one from the Alexandria database"}, "ground_state": {"method": "r²SCAN", "program": "our DFT code", "energy_above_hull_meV_per_atom": 77, "magnetic_order": "antiferromagnetic"}, "notes_on_the_results": {"notes": ["Within 1.5 eV of the Fermi level the density of states, per eV and atom and averaged over about 0.1 eV, is highest (0.83) at the lower end of that range. Within 1.5 eV of the Fermi level it is lowest (0.11) at +0.10 eV.", "The remaining notes are on the crystal's structure and ground state.", "In its magnetic order, a distortion strains the crystal by up to 1.8% and shifts atoms by up to 0.08 Å, which is averaged out in the structure that is given.", "The ground state's bands, in r²SCAN, touch or overlap only slightly, and that functional can close a real gap."]}, "run_times": {"this_property": ["Our DFT code, r²SCAN single point with density of states, 2 runs (20 atoms, 196 k-points, 1,014-point k-mesh for the density of states, spin-polarised): 4.0 to 4.2 min each on 16 vCPUs (AMD EPYC).", "Of these, the runs added for the analysis of the shells (methods run: r²SCAN) used 64 vCPU-minutes.", "Of these, the runs added for the analysis of the Fermi level (methods run: r²SCAN) used 68 vCPU-minutes.", "A calculation may also rest on runs that weren't added for it."]}}